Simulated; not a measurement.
{"step": "AlH(N(CH3)3)* → Al(N(CH3)3)* + H*", "face": "IrAl(110)", "about": "Part of a network of reactions for the thermal atomic layer deposition of IrAl on itself. The slab was cut from the crystal at rev-vdW-DF2's lattice (a = 3.006 Å), and is 6.5 Å thick, with its lowest 50% of atoms held and Al and Ir outermost. In rev-vdW-DF2 it had the lowest surface energy, by only 1 to 3%, of 8 endings of 5 low-index faces that aren't polar, each in its smallest cell, at chemical potentials midway between those of the film's equilibria with its two neighbouring solids. In rev-vdW-DF2's tests of this slab with Cl, CO and an adatom, a finer k-mesh than the energies' moved an energy of adsorption by up to 0.04 eV (2.2%), a wider cell (where the site was the same) by 0.02 eV (1.0%), and more held layers by 0.08 eV (4.1%), where the percentages are of those energies' mean size.", "method": "Plane-wave PAW DFT in our DFT code. rev-vdW-DF2 made the structures and vibrations, from starts that learned potentials proposed, and r²SCAN+rVV10, optB88-vdW and RPBE are single points on those structures. optB88-vdW is close kin to rev-vdW-DF2, so their agreement shows little, and RPBE has no dispersion, so it binds large fragments too weakly. A star marks what is adsorbed. Each fragment is alone in its cell on a clean face, where a film that grows is crowded and rough. Energies are electronic, with no zero-point energy unless they say so. The slab is Al32Ir32, with its lowest 32 atoms held, in a cell of 1.02 nm² by 25 Å, with a dipole correction. Its k-mesh is 2×2 shifted for structures and 3×3 for energies, which are extrapolated from a Gaussian smearing of 0.2 eV. Each energy had a search for lower electronic states. rev-vdW-DF2's also tested for a magnet, and the other methods have spin only where it found one. Wavenumbers are with the slab held still, so by the reduced mass the stretch of a bond to one of its atoms is too low, by up to about half where that atom is much the lighter. Reactants and products are each at their lowest found, and apart, from runs that aren't among those timed here. Atoms count as bonded within 1.22 times the sum of their covalent radii plus 0.1 Å, and hollows of different stacking aren't told apart.", "search": "The learned potential PET-MAD began 18 scans and 40 guesses with the bonds half made, and refined the lowest, which it also tried at 24 other places. Another learned potential climbed from 32 copies of the lowest tops. DFT tried 2 of the lowest paths, and a lower one may exist. Moves between sites and conformers are taken to be faster than the step. One calculator jumped between all these structures, which is the likely cause of any warning on its trajectory's energy.", "known_errors": ["Against 15 barriers of small molecules on Ru, Rh, Ir and NiAl, derived from measurements (three are those of functionals that match molecular beams, one of them RPBE), the mean absolute error was 0.41 eV (46% of the mean size) in rev-vdW-DF2, 0.50 (55%) in r²SCAN+rVV10, 0.35 (39%) in optB88-vdW and 0.16 (18%) in RPBE. On average rev-vdW-DF2 put the 7 from the gas 0.56 eV (77%) too low, the 5 splittings on the surface 0.29 eV (31%) too low and the 3 recombinations 0.28 eV (22%) too high. In rev-vdW-DF2, 29 differences between them of over 0.2 eV (0.87 on average) were 58% off, and 86% had the right sign. So rev-vdW-DF2 missed our pass mark (0.2 eV and 25%, with differences under 50% off and 85% right in sign). RPBE met it. Trends between faces are barely tested. No measured case had a halogen, a precursor or a large ligand, or was on Mo or a silicide.", "In all 26 whole reactions that were checked against tabulated enthalpies (of metal halides, carbonyls and RuO₄), all four methods put the way from the gaseous precursor to the film too far uphill, by a mean 1.6 to 1.9 eV a molecule (47% to 57% of the mean size). Their spread doesn't show this error, and how it's shared among the steps is unknown.", "A random 162 steps were searched again on PET-MAD alone, about three times as hard and from another seed. In rev-vdW-DF2 its top was over 0.1 eV lower (about 14% of a typical barrier) in 24, and that much higher in 11. Only 10 of the lower ones were converged saddles that lead to the products, and those were at most 0.5 eV lower.", "As a test of the program alone, VASP made r²SCAN+rVV10 single points on the same structures for 1099 steps of smaller fragments without spin. Its barriers differed from our DFT code's by a mean 0.004 eV (0.6% of their mean size), and by at most 0.03."], "outcome": "The top is a saddle that was converged on DFT's forces, with a negative curvature along its mode. DFT relaxations from its two sides gave the structures before and after it. Those could stop at 0.05 eV/Å, so either may be a shelf and no true minimum. The Al–H distance is already 2.17 Å in the minimum before this saddle, as such a bond is stretched in the reactant too.", "top_above_the_reactants_eV": {"rev-vdW-DF2": 0.08, "r²SCAN+rVV10": 0.09, "optB88-vdW": 0.1, "RPBE": 0.05, "range": "0.05 eV, of values near zero (0.02 eV without RPBE)"}, "reaction_energy_eV": {"rev-vdW-DF2": -0.32, "r²SCAN+rVV10": -0.31, "optB88-vdW": -0.32, "RPBE": -0.35, "range": "0.04 eV, 12% of their mean size (0.01 eV without RPBE)", "signs": "agree"}, "rates": {"about": "By transition-state theory, at kT/h over the highest in free energy of the top and the two sides, with no tunnelling, diffusion or count of equivalent paths. Where two fragments meet, a constant is per site, and is to be multiplied by both coverages. The adsorbate's atoms vibrate harmonically on a rigid slab, with imaginary modes and those under 50 cm⁻¹ raised to that, which understates the entropy of what is loosely bound.", "°C": [200, 300, 400], "forward": {"rev-vdW-DF2_zero_point_change_to_the_top_eV": -0.05, "rev-vdW-DF2_prefactor_over_the_top_at_300_°C_per_s": "1.3e+13", "log10_rate_constant_per_s": {"rev-vdW-DF2": [12.7, 12.8, 12.9], "r²SCAN+rVV10": [12.6, 12.7, 12.8], "optB88-vdW": [12.5, 12.7, 12.8], "RPBE": [13.0, 13.1, 13.1], "range": [0.5, 0.4, 0.3], "range_without_RPBE": [0.2, 0.1, 0.1]}}, "backward": {"rev-vdW-DF2_zero_point_change_to_the_top_eV": -0.04, "rev-vdW-DF2_prefactor_over_the_top_at_300_°C_per_s": "5.3e+12", "log10_rate_constant_per_s": {"rev-vdW-DF2": [8.9, 9.6, 10.1], "r²SCAN+rVV10": [8.9, 9.6, 10.1], "optB88-vdW": [8.7, 9.4, 9.9], "RPBE": [8.8, 9.5, 10.0], "range": [0.2, 0.2, 0.2], "range_without_RPBE": [0.2, 0.2, 0.2]}}}, "in_rev-vdW-DF2": {"apart": {"AlH(N(CH3)3)*": "Al to 2 Al and 2 Ir; H to 1 Ir", "Al(N(CH3)3)*": "Al to 2 Al and 2 Ir", "H*": "H to 1 Ir"}, "along_the_path": {"before": {"eV_against_the_top_on_the_structures_mesh": -0.09, "parting_Al1–H15_Å": 2.17, "bonded": "Al to 2 Al and 2 Ir; H to 1 Ir"}, "top": {"eV_against_the_top_on_the_structures_mesh": 0.0, "parting_Al1–H15_Å": 2.85, "bonded": "Al to 2 Al and 2 Ir; H to 1 Ir"}, "after": {"eV_against_the_top_on_the_structures_mesh": -0.05, "parting_Al1–H15_Å": 3.22, "bonded": "Al to 2 Al and 2 Ir; H to 2 Ir"}}, "at_the_top": {"bonds_to_the_slab_Å": {"Al1–Ir(s)": [2.34, 2.39], "Al1–Al(s)": [2.83, 2.86], "H15–Ir(s)": [1.67]}, "own_bonds_Å": {"Al1–N6": 2.02, "C2–N6": 1.49, "N6–C7": 1.49, "N6–C11": 1.49}, "bader_charge_e": 1.57, "bader_charges_e": {"Al1": 1.76, "C2": 0.26, "N6": -1.17, "C7": 0.28, "C11": 0.28}, "work_function_eV": {"clean": 5.22, "with_it": 2.7}, "d_band_centre_of_the_bonded_atoms_when_clean_eV": -1.69, "largest_move_of_a_slab_atom_Å": 0.21, "wavenumbers_cm-1": "385i 31 37 46 113 147 166 209 227 249 274 277 305 402 407 415 543 787 971 978 1034 1078 1082 1220 1223 1226 1393 1395 1425 1428 1431 1434 1453 1454 1460 1745 2926 2929 2935 3009 3014 3017 3034 3041 3043", "structure_Å": "Al1 0.00 0.00 1.67; C2 -1.76 0.65 3.80; H3 -2.00 0.75 4.87; H4 -2.47 -0.03 3.32; H5 -1.83 1.63 3.31; N6 -0.38 0.11 3.65; C7 0.61 1.04 4.27; H8 0.54 2.02 3.78; H9 0.39 1.14 5.35; H10 1.62 0.65 4.13; C11 -0.28 -1.24 4.25; H12 0.74 -1.64 4.10; H13 -0.49 -1.18 5.34; H14 -1.00 -1.91 3.77; H15 -1.83 -2.12 1.15; Al(s) -1.86 1.22 -0.12; Al(s) 1.76 -1.35 -0.09; Ir(s) 0.82 1.17 -0.18; Ir(s) -0.96 -1.36 -0.05"}}, "run_times": ["a search for a fragment's poses with the learned potential PET-MAD (79 atoms): 443 s on 16 vCPUs (AMD EPYC).", "a search for a step's saddles with the learned potential PET-MAD (79 atoms): 387 s on 16 vCPUs (Intel Xeon).", "rev-vdW-DF2 search for a saddle and its ends in our DFT code, with the learned potential PET-MAD choosing the steps, 4 runs (79 atoms): 245 to 1,434 s each on 16 vCPUs (AMD EPYC, Intel Xeon).", "rev-vdW-DF2 relaxation of a slab in our DFT code (64 atoms): 18 s on 16 vCPUs (AMD EPYC).", "rev-vdW-DF2 single point on a slab in our DFT code, with a search for lower electronic states, 3 runs (64 to 79 atoms): 13 to 597 s each on 16 vCPUs (AMD EPYC, Intel Xeon).", "r²SCAN+rVV10 single point on a slab in our DFT code, with a search for lower electronic states, 2 runs (64 to 79 atoms): 79 to 136 s each on 16 vCPUs (AMD EPYC, Intel Xeon).", "optB88-vdW single point on a slab in our DFT code, with a search for lower electronic states, 2 runs (64 to 79 atoms): 30 to 39 s each on 16 vCPUs (AMD EPYC).", "RPBE single point on a slab in our DFT code, with a search for lower electronic states, 2 runs (64 to 79 atoms): 19 to 25 s each on 16 vCPUs (AMD EPYC).", "searches for saddles and their ends with a learned potential, and not DFT (79 atoms): 17 s on one shared H100.", "rev-vdW-DF2 force constants of an adsorbate by finite differences in our DFT code, 3 runs (79 atoms): 293 to 802 s each on 16 vCPUs (AMD EPYC, Intel Xeon)."]}